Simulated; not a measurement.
{"formula": "RbCuMoBr6", "space_group": "C2", "property": "relaxed structure and formation energy", "method": {"name": "r²SCAN+U+rVV10 (U = 2.7 eV on Mo)", "program": "dft", "known_error": "On oxides and halides with a U in our tests, it missed measured formation enthalpies by 0.03 eV per atom and volumes by 2% on average. Its competing phases and elements may have used any of our builds. Put on one zero, their energies agreed within 0.13 meV per atom in nine of ten, but about one magnetic run in fifty ended in another state."}, "notes": ["A learned potential took the relaxation's first steps, and DFT finished it. No distortion of lower symmetry was looked for, except any that an order of spins or orbitals brings, so the crystal may be unstable against one.", "The hull is built from a list of measured and predicted phases of these elements, in the same method. Most of those were relaxed by a learned potential and then loosely by DFT, which in a few left the potential's cell as it was.", "The energies of the metals with a U, and of O₂, F₂ and Cl₂, each have a shift that is fitted to measured formation enthalpies.", "A label such as Br1 counts that element's sites, in the structure's order.", "The formation energy is relative to bcc Rb, fcc Cu, Mo's fitted energy and solid Br₂.", "Our list of phases has no other structure of this formula, so none was compared.", "r²SCAN binds monovalent Cu in halides too weakly against divalent Cu and the metal, by 0.3 to 0.5 eV for each Cu atom in our tests against measurement. So it makes the real CuCl, CuBr and CuI unstable, and halides with less Cu too stable.", "Its gap is called direct or indirect in the zone of the magnetic cell, which is twice as large as the crystal's primitive cell and folds its bands.", "r²SCAN+U+rVV10 can choose the wrong magnetic order, or give one to a crystal that really has none."], "caution": "Some of these results are doubtful; see the notes after them.", "structure": {"cell": {"a": 6.898, "b": 11.205, "c": 7.63, "beta": 93.26}, "sites": [["Rb", "2a", 0, 0, 0], ["Cu", "2b", 0, 0.6882, 0.5], ["Mo", "2b", 0, 0.3505, 0.5], ["Br", "4c", 0.1341, 0.5299, 0.6949], ["Br", "4c", 0.1724, 0.2035, 0.719], ["Br", "4c", 0.1826, 0.8412, 0.6732]], "relaxed_in": "r²SCAN+U+rVV10 (U = 2.7 eV on Mo)", "before_relaxation": {"source": "a calculated one from the Alexandria database", "space_group": "P312", "cell": {"a": 6.831, "c": 7.77}, "sites": [["Rb", "1a", 0, 0, 0], ["Cu", "1d", "1/3", "2/3", 0.5], ["Mo", "1f", "2/3", "1/3", 0.5], ["Br", "6l", 0.372, 0.0081, 0.6885]]}}, "values": {"formation_energy_eV_per_atom": -0.944, "energy_above_hull_meV_per_atom": 58, "band_gap_eV": 0.72, "gap_is_direct": true, "least_direct_gap_eV": 0.72, "density_g_per_cm3": 4.09, "volume_Å3_per_atom": 32.71, "magnetic_order": "antiferromagnetic", "kind_of_order_is_decided_in_this_method": false, "net_moment_μB_per_formula_unit": 0.0, "dimensions_of_bonding": 3, "is_polar": true, "nearest_neighbours_Å": {"Cu–Br": 2.46, "Mo–Br": 2.59, "Rb–Br": 3.35}, "neighbours": {"Rb": "6 Br (2 at 3.35, 2 at 3.37 and 2 at 3.39 Å) [RbBr₆ octahedron, angles 74 to 116°]", "Cu": "6 Br (2 at 2.46, 2 at 2.47 and 2 at 2.89 Å) [CuBr₆ octahedron, uneven bonds, angles 83 to 96°]", "Mo": "6 Br (2 at 2.59, 2 at 2.62 and 2 at 2.64 Å) [MoBr₆ octahedron, angles 81 to 101°]", "Br1": "1 Cu at 2.46 Å, 1 Mo at 2.64 Å (Cu–Br–Mo 96°) and 1 Rb at 3.35 Å", "Br2": "1 Mo at 2.59 Å, 1 Cu at 2.89 Å (Mo–Br–Cu 91°) and 1 Rb at 3.39 Å", "Br3": "1 Cu at 2.47 Å, 1 Mo at 2.62 Å (Cu–Br–Mo 100°) and 1 Rb at 3.37 Å"}, "shortest_distances_of_other_pairs_Å": {"Cu–Mo": 3.78}, "lowest_mixture_of_other_formulas": [{"formula": "Rb3Mo2Br9", "space_group": "P6_3/mmc", "share_of_atoms": 0.518, "formation_energy_eV_per_atom": -1.406, "structure_is_from": "the Materials Project"}, {"formula": "CuBr2", "space_group": "C2/m", "share_of_atoms": 0.333, "formation_energy_eV_per_atom": -0.422, "structure_is_from": "the Materials Project"}, {"formula": "MoBr3", "space_group": "R-3", "share_of_atoms": 0.148, "formation_energy_eV_per_atom": -0.895, "structure_is_by_analogy": true}], "energy_above_that_mixture_meV_per_atom": 58}, "notes_on_the_results": {"notes": ["The crystal's relaxation began in space group P312 with 9 atoms in the primitive cell, and didn't keep that symmetry.", "Through its 6 Br, Cu shares edges with 3 Mo. Through its 6 Br, Mo shares edges with 3 Cu. That count leaves out Rb.", "The magnetic order is undecided, since the states that were compared may fill their orbitals differently.", "Occupations of the d shells' natural orbitals, out of 1 for each spin, with U = 2.7 eV on Mo: Mo, majority 0.99, 0.98 × 2, 0.40, 0.39 and minority 0.30, 0.29, 0.10, 0.09 × 2.", "The gap in r²SCAN+U+rVV10 may be too narrow, but a U on Mo or W can also open a gap in a crystal that is really a metal."]}, "run_times": {"relaxation_and_ground_state": ["The learned potential PET-MAD, first guess at the structure, which DFT may not use (9 atoms): 16 s on 4 vCPUs (AMD EPYC).", "r²SCAN+U+rVV10 single point, 6 runs (9 atoms, 48 k-points, spin-polarised): 54 s to 2.2 min each on 4 vCPUs (Intel Xeon), summing to 10 min.", "r²SCAN+U+rVV10 search for the lowest filling of the orbitals (9 atoms, 12 k-points, spin-polarised, light settings): 54 s on 4 vCPUs (Intel Xeon).", "r²SCAN+U+rVV10 relaxation (9 atoms, 150 k-points, spin-polarised, 8 steps): 3.6 min on 16 vCPUs (Intel Xeon).", "r²SCAN+U+rVV10 single point, 8 runs (9 atoms, light settings): from 13 s (81 k-points) to 33 s (4×4×4 k-mesh, spin-polarised) on 4 vCPUs (Intel Xeon), summing to 3.2 min.", "r²SCAN+U+rVV10 single point, 17 runs (spin-polarised): from 5 s (18 atoms, 50 k-points, light settings) to 1.7 min (36 atoms, 48 k-points, light settings) on 16 vCPUs, summing to 7.6 min.", "r²SCAN+U+rVV10 relaxation, 5 runs (spin-polarised): from 18 s (18 atoms, 36 k-points, 7 steps) to 66 s (18 atoms, 36 k-points, 6 steps) on 16 vCPUs, summing to 3.2 min.", "r²SCAN+U+rVV10 single point with band energies, 2 runs (18 atoms, 75 k-points, spin-polarised): 29 s (bands at 53 k-points) and 90 s (bands at 80 k-points) on 16 vCPUs.", "Together these used 5.4 vCPU-hours."]}}